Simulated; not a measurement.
{"formula": "Co2MnSi", "space_group": "Fm-3m", "property": "surface energy and work function", "of": {"face": "(1 1 1)", "terminations": ["Mn, with Co at 0.81 Å beneath it as cut", "Co, with Si at 0.81 Å beneath it as cut"]}, "method": {"name": "r²SCAN on a slab", "program": "dft", "known_error": "In our r²SCAN tests on four faces of Fe and Ni, work functions were 0.25 to 1.0 eV too low, and Fe's mean surface energy matched measurement; other magnets' are untested."}, "notes": ["The slab was started in the crystal's magnetic order, and no other was tried at the face.", "The surface stress is rough: in our test on one face of a metal, it went from 0.8 to 1.9 N/m with the mesh and the thickness.", "The moments are sizes, for each element's outermost atoms, however deep those lie. Each is within a sphere whose radius is about 0.4 of its atom's shortest bond, so a change in that bond at the face changes the value by that alone.", "The cut breaks 29.6 Co–Mn (2.42 Å), 22.2 Co–Co (2.79 Å), 22.2 Mn–Si (2.79 Å) and 14.8 Co–Si (2.42 Å) bonds per nm², for the two new faces together.", "The slab's two sides differ, so its energy and stress are their means, and any pair of numbers is in the order of the terminations.", "The slab is bare and stoichiometric. A learned potential (PET-OMat) chose its cut and starting positions, from which r²SCAN relaxed it, with its middle held. A reconstruction may have been missed, and no other thickness was tried.", "The remaining notes are on the crystal's structure and ground state.", "r²SCAN can give a metal moments that are too large, or that the real one lacks, and can choose the wrong order."], "values": {"mean_surface_energy_J_per_m2": 2.81, "work_function_eV": [4.01, 3.77], "mean_tensile_surface_stress_averaged_over_directions_N_per_m": 3.1, "outer_atoms_move_out_from_slab_middle_A": [{"Mn": 0.08}, {"Co": -0.07}], "moment_within_spheres_of_topmost_atoms_μB": [{"Mn": 3.86, "Co": 0.02}, {"Mn": 3.17, "Co": 1.76}], "their_moment_within_spheres_in_the_crystal_μB": [{"Mn": 3.08, "Co": 1.08}, {"Mn": 3.08, "Co": 1.08}]}, "structure": {"cell": {"a": 5.584}, "sites": [["Co", "8c", 0.25, 0.25, 0.25], ["Mn", "4a", 0, 0, 0], ["Si", "4b", 0.5, 0.5, 0.5]], "relaxed_in": "r²SCAN", "starting_structure": "a calculated one from the Materials Project", "slab": {"atoms": 16, "thickness_A": 12.9, "surface_cell": {"a": 3.95, "b": 3.95, "gamma": 120.0}}}, "ground_state": {"method": "r²SCAN", "program": "dft", "energy_above_hull_meV_per_atom": 0, "magnetic_order": "ferromagnetic"}, "run_times": {"this_property": ["The learned potential PET-OMat, first guess at the structure, which DFT may not use (4 atoms): 10 s on 4 vCPUs (AMD EPYC).", "The learned potential PET-OMat, screening and relaxations of candidate slabs, 3 runs (at most 96 atoms): from 21 s (1 face) to 56 s (7 faces) on 16 vCPUs (AMD EPYC), summing to 1.8 min.", "r²SCAN relaxation in a fixed cell, 3 runs (spin-polarised, cell with vacuum): from 76 s (16 atoms, 100 k-points, 4 steps) to 23 min (16 atoms, 100 k-points, 7 steps) on 16 vCPUs (AMD EPYC), summing to 34 min.", "r²SCAN single point, 3 runs (spin-polarised, cell with vacuum): from 93 s (16 atoms, 196 k-points) to 2.8 min (24 atoms, 140 k-points) on 16 vCPUs, summing to 6.3 min.", "r²SCAN single point, 3 runs (4 atoms, spin-polarised): from 48 s (4,116 k-points) to 2.4 min (4,620 k-points) on 4 vCPUs (AMD EPYC), summing to 4.2 min.", "r²SCAN relaxation in a fixed cell, with its SCF unconverged (16 atoms, 100 k-points, spin-polarised, cell with vacuum, 2 steps): 2.6 min on 16 vCPUs (AMD EPYC).", "Together these used 12 vCPU-hours.", "These runs were for 3 cuts of its faces together."]}}